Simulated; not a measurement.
{"formula": "SiO2", "space_group": "P3_221", "property": "a dopant's or impurity's charge states, levels and formation energy", "of": {"defect": "interstitial As"}, "series": ["Guests between the atoms in SiO2 (P3_221)", "As between the atoms in different crystals"], "results": {"r²SCAN": {"method": {"name": "r²SCAN supercell at one k-point, searched from several starting structures in PBEsol, with more supplied afterwards, corrected for its size, and set against HSE06's band edges, with the energies of the states that are stable or nearly so from a larger supercell of 162 atoms", "program": "VASP 6.6.1 for the supercells and the alignment of the band edges, and our DFT code for the host's permittivities, gap in HSE06 and competing phases, with our own scripts for the search, the relaxations and the size correction", "known_error": "As it's run here, against 10 measured levels of interstitials (all in Si or Ge), this method was 0.08 eV off on average, or 7% of the gap (18% at worst), where guessing mid-gap is 27% off. Any that it didn't find in the gap (2) count as at its edge. That passed our mark. The tests of the method as it's run here weren't blind: the calculation, and our rules for which values count, were refined after results on those cases had been seen, though nothing was fitted to them. Formation energies were checked only for 8 interstitial 3d metals in Si, and were 0.43 eV (16%) from measured ones on average, and mostly too low.", "formation_energies": "They are VASP's, all lowered by 0.13 eV, which is our DFT code's difference from it on single points at a charge of 0, each with its own elements. That is because VASP's PAW files here are lighter."}, "values": {"host_band_gap_in_HSE06_eV": 7.79, "stable_charges": [3, 2, 1, 0, -1, -2, -3], "further_charges_may_be_stable": true, "transition_levels": [{"charges": "+3/+2", "above_valence_band_eV": 1.27, "below_conduction_band_eV": 6.52}, {"charges": "+2/+1", "above_valence_band_eV": 2.57, "below_conduction_band_eV": 5.22}, {"charges": "+1/0", "above_valence_band_eV": 3.44, "below_conduction_band_eV": 4.35}, {"charges": "0/-1", "above_valence_band_eV": 5.55, "below_conduction_band_eV": 2.25}, {"charges": "-1/-2", "above_valence_band_eV": 7.07, "below_conduction_band_eV": 0.73}, {"charges": "-2/-3", "above_valence_band_eV": 7.21, "below_conduction_band_eV": 0.59}], "formation_energy_with_fermi_level_at_valence_band_top_eV": {"+3": -2.28, "+2": -1.01, "+1": 1.56, "0": 5.01, "-1": 10.55, "-2": 17.62, "-3": 24.83}, "formation_energy_with_fermi_level_in_mid_gap_eV": 5.01, "growth_for_these_energies": {"favours_the_defect": "most", "chemical_potentials_from_elements_at_0_K_eV": {"As": 0.0}, "in_equilibrium_with": ["elemental As"]}, "unpaired_electrons": {"+3": 0, "+2": 1, "+1": 2, "0": 1, "-1": 0, "-2": 1, "-3": 0}, "capture_of_a_carrier": {"charge_before": 1, "captures": "electron", "zero_phonon_line_eV": 4.35, "relaxation_energy_eV": 2.27, "mean_phonon_energy_meV": 52, "huang_rhys_factor": null, "classical_barrier_to_nonradiative_capture_eV": 0.48, "emission_peak_if_radiative_eV": 2.08, "emission_width_at_300_K_eV": 0.92}}, "bader_charges": {"method": "Bader's partition of r²SCAN's density in our DFT code, on VASP's structures and spins, in units of e. They are usually much smaller than formal charges.", "by_the_cell's_charge": {"+3": {"guest": 1.87, "nearest_neighbours": [{"element": "O", "count": 2, "mean_charge": -1.46, "in_the_perfect_crystal": -1.68}]}, "+2": {"guest": 1.26, "nearest_neighbours": [{"element": "O", "count": 4, "mean_charge": -1.59, "in_the_perfect_crystal": -1.68}]}, "+1": {"guest": 0.67, "nearest_neighbours": [{"element": "O", "count": 2, "mean_charge": -1.62, "in_the_perfect_crystal": -1.68}]}, "0": {"guest": 0.04, "nearest_neighbours": [{"element": "O", "count": 1, "mean_charge": -1.44, "in_the_perfect_crystal": -1.68}]}, "−1": {"guest": -0.47, "nearest_neighbours": [{"element": "O", "count": 1, "mean_charge": -1.39, "in_the_perfect_crystal": -1.68}]}, "−2": {"guest": -1.06, "nearest_neighbours": [{"element": "Si", "count": 3, "mean_charge": 3.2, "in_the_perfect_crystal": 3.37}, {"element": "O", "count": 1, "mean_charge": -1.68, "in_the_perfect_crystal": -1.68}]}, "−3": {"guest": -1.58, "nearest_neighbours": [{"element": "Si", "count": 4, "mean_charge": 3.15, "in_the_perfect_crystal": 3.37}, {"element": "O", "count": 2, "mean_charge": -1.67, "in_the_perfect_crystal": -1.68}]}}}, "second_code": {"method": "Our DFT code repeated the stable states in r²SCAN as single points on VASP's structures and spins, with its own PAW files and its own energies of the elements. It then searched each for a lower electronic state, with the spin free and the atoms held. The structures, the band edges, any change in a larger supercell and any hydrogen-like estimate are taken from the first calculation, so those aren't checked.", "levels_above_valence_band": {"(+3/+2)": {"VASP_eV": 1.27, "dft_eV": 1.36, "difference_as_percent_of_the_gap": 1.2}, "(+2/+1)": {"VASP_eV": 2.57, "dft_eV": 2.58, "difference_as_percent_of_the_gap": 0.2}, "(+1/0)": {"VASP_eV": 3.44, "dft_eV": 3.4, "difference_as_percent_of_the_gap": -0.6}, "(0/−1)": {"VASP_eV": 5.55, "dft_eV": 5.57, "difference_as_percent_of_the_gap": 0.3}, "(−1/−2)": {"VASP_eV": 7.07, "dft_eV": 7.07, "difference_as_percent_of_the_gap": 0.1}, "(−2/−3)": {"VASP_eV": 7.21, "dft_eV": 7.18, "difference_as_percent_of_the_gap": -0.3}}, "formation_energy_from_the_elements_in_mid_gap": {"VASP_eV": 5.14, "dft_eV": 5.01, "difference_as_percent": -2.5}, "search_by_charge": {"+3": "It found no state more than 0.05 eV lower.", "+2": "It found no state more than 0.05 eV lower.", "+1": "It found no state more than 0.05 eV lower.", "0": "It found no state more than 0.05 eV lower.", "−1": "It found no state more than 0.05 eV lower.", "−2": "It found no state more than 0.05 eV lower.", "−3": "It found no state more than 0.05 eV lower."}}, "g0w0": {"method": "Our DFT code ran G₀W₀ from r²SCAN, without spin–orbit coupling, on the host's own cell, with a k-mesh of 3×3×3, and on the defect's closed shells, with the supercell's 72 sites and one k-point. A closed shell's quasiparticle gives the level with the atoms held, and our own code corrects that for the cell's size, taking its charge as a point. VASP's energy of the relaxation that follows is added where an electron leaves, and subtracted where one arrives. A level that takes several electrons at once is the mean of its steps. These levels weren't converged in the cell's size or checked against measurements, and a d or f level can depend strongly on the functional from which G₀W₀ starts.", "host's_gap_eV": 9.7, "levels": {"(+3/+2)": {"r²SCAN's_level_as_percent_of_HSE06's_gap": 16, "G₀W₀'s_level_above_its_valence_band_eV": 2.16, "as_percent_of_its_gap": 22, "steps": [{"from_charge": 3, "to_charge": 2, "G₀W₀'s_level_with_the_atoms_held_eV": 4.29, "r²SCAN's_relaxation_energy_in_the_first_supercell_eV": 1.87, "change_in_a_larger_supercell_eV": -0.26}]}, "(0/−1)": {"r²SCAN's_level_as_percent_of_HSE06's_gap": 71, "G₀W₀'s_level_above_its_valence_band_eV": 6.61, "as_percent_of_its_gap": 68, "steps": [{"from_charge": -1, "to_charge": 0, "G₀W₀'s_level_with_the_atoms_held_eV": 3.75, "r²SCAN's_relaxation_energy_in_the_first_supercell_eV": 2.58, "change_in_a_larger_supercell_eV": 0.27}]}, "(−1/−2)": {"r²SCAN's_level_as_percent_of_HSE06's_gap": 91, "G₀W₀'s_level_above_its_valence_band_eV": 8.62, "as_percent_of_its_gap": 89, "steps": [{"from_charge": -1, "to_charge": -2, "G₀W₀'s_level_with_the_atoms_held_eV": 10.51, "r²SCAN's_relaxation_energy_in_the_first_supercell_eV": 2.19, "change_in_a_larger_supercell_eV": 0.3}]}, "(−2/−3)": {"r²SCAN's_level_as_percent_of_HSE06's_gap": 92, "G₀W₀'s_level_above_its_valence_band_eV": 8.44, "as_percent_of_its_gap": 87, "steps": [{"from_charge": -3, "to_charge": -2, "G₀W₀'s_level_with_the_atoms_held_eV": 6.74, "r²SCAN's_relaxation_energy_in_the_first_supercell_eV": 1.97, "change_in_a_larger_supercell_eV": -0.27}]}}}}, "HSE06": {"method": {"name": "HSE06 supercell at one k-point, with the atoms relaxed from where r²SCAN left them after a search in PBEsol, and also from where the other hybrid did, and from the structures that were supplied afterwards, and corrected for its size, with r²SCAN's changes of energy in a larger supercell of 162 atoms", "program": "Our DFT code, after the semilocal runs in VASP 6.6.1, with our own scripts for the search, the relaxations and the size correction", "known_error": "As it's run here, against 9 measured levels of interstitials (all in Si or Ge), this method was 0.13 eV off on average, or 12% of the gap (28% at worst), where guessing mid-gap is 26% off. Any that it didn't find in the gap (2) count as at its edge. That missed our pass mark, since it lacked over a fifth of the levels. It gave no value for 1 more. The tests of the method as it's run here weren't blind: the calculation, and our rules for which values count, were refined after results on those cases had been seen, though nothing was fitted to them."}, "values": {"host_band_gap_eV": 7.82, "stable_charges": [3, 2, 1, 0, -1, -2, -3], "further_charges_may_be_stable": true, "transition_levels": [{"charges": "+3/+2", "above_valence_band_eV": 1.28, "below_conduction_band_eV": 6.54}, {"charges": "+2/+1", "above_valence_band_eV": 2.6, "below_conduction_band_eV": 5.23}, {"charges": "+1/0", "above_valence_band_eV": 3.41, "below_conduction_band_eV": 4.41}, {"charges": "0/-1", "above_valence_band_eV": 5.54, "below_conduction_band_eV": 2.28}, {"charges": "-1/-2", "above_valence_band_eV": 7.1, "below_conduction_band_eV": 0.72}, {"charges": "-2/-3", "above_valence_band_eV": 7.17, "below_conduction_band_eV": 0.66}], "capture_of_a_carrier": {"charge_before": 1, "captures": "electron", "zero_phonon_line_eV": 4.41, "relaxation_energy_eV": 2.33, "mean_phonon_energy_meV": 53, "huang_rhys_factor": null, "classical_barrier_to_nonradiative_capture_eV": 0.46, "emission_peak_if_radiative_eV": 2.08, "emission_width_at_300_K_eV": 0.94}}}, "DD-RSH-CAM": {"method": {"name": "DD-RSH-CAM supercell at one k-point, with the atoms relaxed from where r²SCAN left them after a search in PBEsol, and also from where the other hybrid did, and from the structures that were supplied afterwards, and corrected for its size, with r²SCAN's changes of energy in a larger supercell of 162 atoms", "program": "Our DFT code, after the semilocal runs in VASP 6.6.1, with our own scripts for the search, the relaxations and the size correction", "known_error": "As it's run here, against 9 measured levels of interstitials (all in Si or Ge), this method was 0.23 eV off on average, or 20% of the gap (54% at worst), and mostly too high, where guessing mid-gap is 26% off. Any that it didn't find in the gap (2) count as at its edge. That missed our pass mark, since it lacked over a fifth of the levels. It gave no value for 1 more. The tests of the method as it's run here weren't blind: the calculation, and our rules for which values count, were refined after results on those cases had been seen, though nothing was fitted to them."}, "values": {"host_band_gap_eV": 10.96, "stable_charges": [3, 2, 1, 0, -1, -2, -3], "further_charges_may_be_stable": true, "transition_levels": [{"charges": "+3/+2", "above_valence_band_eV": 3.12, "below_conduction_band_eV": 7.84}, {"charges": "+2/+1", "above_valence_band_eV": 4.3, "below_conduction_band_eV": 6.66}, {"charges": "+1/0", "above_valence_band_eV": 5.46}, {"charges": "0/-1", "above_valence_band_eV": 7.96, "below_conduction_band_eV": 3.0}, {"charges": "-1/-2", "above_valence_band_eV": 9.33, "below_conduction_band_eV": 1.64}, {"charges": "-2/-3", "above_valence_band_eV": 9.47, "below_conduction_band_eV": 1.49}]}}}, "formation_energy_from_the_elements_in_mid_gap": {"about": "The guest comes from its element at 0 K, and any atom that it replaces returns to its own, so no compound limits their chemical potentials. The Fermi level is in the middle of HSE06's gap, and each method has its own lowest charge there. The elements have r²SCAN's structures and magnetic orders in each method, but for weak moments and moves worth under 0.05 eV, and any change that r²SCAN found in a larger supercell is added in each, unless the notes on HSE06 say otherwise. Unless it's noted otherwise, the r²SCAN and rev-vdW-DF2 values are VASP's, shifted by our DFT code's difference from it on single points in r²SCAN. The HSE06 value comes from the same code and supercells as its levels, with no dispersion forces. The rev-vdW-DF2 value comes from single points in VASP on r²SCAN's structures and spins, at each charge within 0.5 eV of the lowest in r²SCAN. HSE06's and rev-vdW-DF2's formation energies haven't been checked against measurements.", "r²SCAN": {"program": "VASP, shifted towards our DFT code", "charge": 0, "energy_eV": 5.01}, "HSE06": {"program": "our DFT code", "charge": 0, "energy_eV": 5.16, "by_charge_with_fermi_level_at_valence_band_top_eV": {"+3": -2.13, "+2": -0.85, "+1": 1.75, "0": 5.16, "−1": 10.7, "−2": 17.8, "−3": 24.97}}, "rev-vdW-DF2": {"program": "VASP, shifted towards our DFT code", "charge": 0, "energy_eV": 4.7}, "agreement": {"on_the_sign": "they agree", "spread_eV": 0.46, "spread_as_percent_of_the_mean_size": 9}}, "explaining_quantities": {"about": "These are for the first supercell, and the charges that came out stable, except those whose energy is only an estimate. Each functional relaxes from the last one's structure, and stops once it's predicted to gain under 8 meV more (16 in r²SCAN, after its first step), so distances may be a few hundredths of an Å off its own minimum, or still the last one's. One k-point can split bonds that should be equal, by as much as 6% for a soft centre in a narrow gap, and so a splitting of that size doesn't show a real distortion. A guest's move off its site may be false too. Orbitals are Kohn–Sham ones at the supercell's one k-point, which misses the band edges, and count from that functional's own valence-band top with no correction for the cell's charge, so they aren't transition levels. The nearest atoms needn't all be bonded.", "host_band_edges_on_r²SCAN's_structure_with_the_mean_potentials_aligned": {"r²SCAN": {"valence_band_top_eV": 0.0, "conduction_band_bottom_eV": 6.6}, "HSE06": {"valence_band_top_eV": -0.89, "conduction_band_bottom_eV": 6.9}}, "host_static_permittivity_in_r²SCAN_principal_values": [4.4, 4.4, 4.6], "r²SCAN": {"moments_and_shares": "within VASP's atomic spheres", "by_charge": {"+3": {"nearest_atoms_Å": {"O": [1.71, 2.03, 2.3, 2.3]}, "largest_move_of_a_host_atom_Å": 1.52, "the_cell's_moment_μB": 0, "highest_filled_orbital": {"eV": 0.01, "percent_on_the_guest": 0}, "lowest_empty_orbital": {"eV": 3.33, "percent_on_the_guest": 63}}, "+2": {"nearest_atoms_Å": {"O": [2.12, 2.12, 2.18, 2.4, 2.65]}, "largest_move_of_a_host_atom_Å": 0.51, "the_cell's_moment_μB": 1, "moment_on_the_guest_μB": 0.46, "highest_filled_orbital": {"eV": 1.65, "percent_on_the_guest": 64}, "lowest_empty_orbital": {"eV": 3.48, "percent_on_the_guest": 72}}, "+1": {"nearest_atoms_Å": {"O": [2.13, 2.14, 2.73, 2.73]}, "largest_move_of_a_host_atom_Å": 0.38, "the_cell's_moment_μB": 2, "moment_on_the_guest_μB": 0.89, "highest_filled_orbital": {"eV": 2.51, "percent_on_the_guest": 68}, "lowest_empty_orbital": {"eV": 4.51, "percent_on_the_guest": 72}}, "0": {"no_atom_moved_in_this_functional": true, "nearest_atoms_Å": {"O": [1.84, 2.74], "Si": [2.26, 2.85]}, "largest_move_of_a_host_atom_Å": 0.98, "the_cell's_moment_μB": 1, "moment_on_the_guest_μB": 0.4, "highest_filled_orbital": {"eV": 3.01, "percent_on_the_guest": 64}, "lowest_empty_orbital": {"eV": 4.76, "percent_on_the_guest": 69}}, "-1": {"nearest_atoms_Å": {"O": [1.8, 2.85], "Si": [2.25, 2.28]}, "largest_move_of_a_host_atom_Å": 1.89, "the_cell's_moment_μB": 0, "highest_filled_orbital": {"eV": 2.41, "percent_on_the_guest": 45}, "lowest_empty_orbital": {"eV": 6.59, "percent_on_the_guest": 33}}, "-2": {"nearest_atoms_Å": {"Si": [2.3, 2.61, 2.64], "O": [2.8, 2.84, 2.84, 2.84]}, "largest_move_of_a_host_atom_Å": 1.16, "the_cell's_moment_μB": 1, "moment_on_the_guest_μB": 0.42, "highest_filled_orbital": {"eV": 3.52, "percent_on_the_guest": 70}, "lowest_empty_orbital": {"eV": 5.36, "percent_on_the_guest": 71}}, "-3": {"nearest_atoms_Å": {"Si": [2.39, 2.46, 2.48, 2.49], "O": [2.69, 2.77, 2.93, 2.93, 2.95]}, "largest_move_of_a_host_atom_Å": 1.2, "the_cell's_moment_μB": 0, "highest_filled_orbital": {"eV": 3.65, "percent_on_the_guest": 50}, "lowest_empty_orbital": {"eV": 7.29, "percent_on_the_guest": 3}}}}, "HSE06": {"moments_and_shares": "Hirshfeld's and Voronoi's, in our DFT code", "by_charge": {"+3": {"nearest_atoms_Å": {"O": [1.69, 2.01, 2.28, 2.3]}, "largest_move_of_a_host_atom_Å": 1.53, "the_cell's_moment_μB": 0, "highest_filled_orbital": {"eV": 0.01, "percent_on_the_guest": 0}, "lowest_empty_orbital": {"eV": 4.68, "percent_on_the_guest": 57}}, "+2": {"nearest_atoms_Å": {"O": [2.1, 2.11, 2.15, 2.38]}, "largest_move_of_a_host_atom_Å": 0.49, "the_cell's_moment_μB": 1, "moment_on_the_guest_μB": 0.7, "highest_filled_orbital": {"eV": 2.04, "percent_on_the_guest": 62}, "lowest_empty_orbital": {"eV": 4.74, "percent_on_the_guest": 64}}, "+1": {"nearest_atoms_Å": {"O": [2.12, 2.13, 2.71, 2.71]}, "largest_move_of_a_host_atom_Å": 0.37, "the_cell's_moment_μB": 2, "moment_on_the_guest_μB": 1.4, "highest_filled_orbital": {"eV": 2.9, "percent_on_the_guest": 65}, "lowest_empty_orbital": {"eV": 5.75, "percent_on_the_guest": 63}}, "0": {"nearest_atoms_Å": {"O": [1.82, 2.75], "Si": [2.24, 2.83]}, "largest_move_of_a_host_atom_Å": 0.98, "the_cell's_moment_μB": 1, "moment_on_the_guest_μB": 0.68, "highest_filled_orbital": {"eV": 3.44, "percent_on_the_guest": 62}, "lowest_empty_orbital": {"eV": 5.98, "percent_on_the_guest": 61}}, "-1": {"nearest_atoms_Å": {"O": [1.78, 2.83], "Si": [2.26, 2.27]}, "largest_move_of_a_host_atom_Å": 1.91, "the_cell's_moment_μB": 0, "highest_filled_orbital": {"eV": 2.81, "percent_on_the_guest": 47}, "lowest_empty_orbital": {"eV": 7.88, "percent_on_the_guest": 28}}, "-2": {"nearest_atoms_Å": {"Si": [2.3, 2.61, 2.66], "O": [2.81, 2.82, 2.83, 2.85]}, "largest_move_of_a_host_atom_Å": 1.15, "the_cell's_moment_μB": 1, "moment_on_the_guest_μB": 0.72, "highest_filled_orbital": {"eV": 3.9, "percent_on_the_guest": 67}, "lowest_empty_orbital": {"eV": 6.46, "percent_on_the_guest": 63}}, "-3": {"nearest_atoms_Å": {"Si": [2.38, 2.44, 2.46, 2.48], "O": [2.67, 2.75, 2.92, 2.94, 2.95]}, "largest_move_of_a_host_atom_Å": 1.2, "the_cell's_moment_μB": 0, "highest_filled_orbital": {"eV": 4.03, "percent_on_the_guest": 49}, "lowest_empty_orbital": {"eV": 8.5, "percent_on_the_guest": 2}}}}, "DD-RSH-CAM": {"moments_and_shares": "Hirshfeld's and Voronoi's, in our DFT code", "by_charge": {"+3": {"nearest_atoms_Å": {"O": [1.66, 1.93, 2.23, 2.4]}, "largest_move_of_a_host_atom_Å": 1.55, "the_cell's_moment_μB": 0, "highest_filled_orbital": {"eV": 0.05, "percent_on_the_guest": 2}, "lowest_empty_orbital": {"eV": 7.71, "percent_on_the_guest": 58}}, "+2": {"nearest_atoms_Å": {"O": [1.94, 2.03, 2.31, 2.45]}, "largest_move_of_a_host_atom_Å": 0.45, "the_cell's_moment_μB": 1, "moment_on_the_guest_μB": 0.72, "highest_filled_orbital": {"eV": 2.39, "percent_on_the_guest": 64}, "lowest_empty_orbital": {"eV": 7.74, "percent_on_the_guest": 65}}, "0": {"nearest_atoms_Å": {"O": [1.78, 2.85], "Si": [2.26, 2.85]}, "largest_move_of_a_host_atom_Å": 1.03, "the_cell's_moment_μB": 1, "moment_on_the_guest_μB": 0.7, "highest_filled_orbital": {"eV": 4.19, "percent_on_the_guest": 65}, "lowest_empty_orbital": {"eV": 9.2, "percent_on_the_guest": 61}}, "-1": {"nearest_atoms_Å": {"O": [1.88, 2.77], "Si": [2.21, 2.68]}, "largest_move_of_a_host_atom_Å": 1.24, "the_cell's_moment_μB": 0, "highest_filled_orbital": {"eV": 5.74, "percent_on_the_guest": 64}, "lowest_empty_orbital": {"eV": 11.55, "percent_on_the_guest": 7}}, "-2": {"nearest_atoms_Å": {"Si": [2.28, 2.69], "O": [2.79, 2.81]}, "largest_move_of_a_host_atom_Å": 1.12, "the_cell's_moment_μB": 1, "moment_on_the_guest_μB": 0.73, "highest_filled_orbital": {"eV": 5.33, "percent_on_the_guest": 58}, "lowest_empty_orbital": {"eV": 10.1, "percent_on_the_guest": 60}}, "-3": {"nearest_atoms_Å": {"Si": [2.39, 2.45, 2.47, 2.5], "O": [2.67, 2.73, 2.92, 2.94, 2.94]}, "largest_move_of_a_host_atom_Å": 1.15, "the_cell's_moment_μB": 0, "highest_filled_orbital": {"eV": 5.16, "percent_on_the_guest": 53}, "lowest_empty_orbital": {"eV": 11.66, "percent_on_the_guest": 1}}}}}, "structure": {"host": {"relaxed_in": "r²SCAN", "relaxed_by": "our DFT code", "cell": {"a": 4.92, "c": 5.416}, "sites": [["Si", "3a", 0.4689, 0, "2/3"], ["O", "6c", 0.1439, 0.7308, 0.5489]], "starting_structure": "a measured one from the Crystallography Open Database"}, "defect_in_r²SCAN": {"supercell_vectors_Å": [[-4.92, -8.521, 0.0], [-9.839, 0.0, 0.0], [0.0, 0.0, -10.832]], "the_16_nearest_atoms_from_the_guest_by_charge_Å": {"+3": [["O", 1.67, -0.36, 0.07], ["O", -0.73, -1.64, 0.94], ["O", 0.15, -0.24, -2.29], ["O", 0.43, 2.0, -1.06], ["O", -2.56, -0.42, -0.4], ["O", -0.63, 2.23, 1.3], ["Si", 0.66, 1.3, -2.5], ["Si", -2.33, -1.85, 0.33], ["Si", 0.37, 3.02, 0.29], ["Si", 0.29, -2.13, 2.24], ["Si", 2.62, -1.69, 0.46], ["O", 0.33, -0.84, 3.21], ["O", 1.71, -2.44, 1.56], ["O", 2.04, 1.01, 2.61], ["O", -0.1, -2.83, -2.29], ["Si", 0.32, -1.64, -3.26]], "+2": [["O", 0.02, -2.09, -0.36], ["O", -0.1, 2.12, 0.07], ["O", 1.08, -0.96, 1.64], ["O", -1.67, -0.61, -1.61], ["O", -2.06, 0.98, 1.34], ["O", 1.08, 1.41, -2.16], ["Si", 1.17, -2.42, 0.8], ["Si", -1.5, -2.16, -1.07], ["Si", -1.58, 2.44, 0.82], ["Si", 1.05, 2.63, -1.08], ["Si", 2.01, 0.15, 2.52], ["O", 2.81, -0.46, -1.57], ["O", 2.93, 0.82, 1.38], ["Si", 1.95, 0.17, -2.79], ["O", 0.95, 1.21, 3.11], ["O", -2.5, -2.45, 0.13]], "+1": [["O", -1.72, 1.25, -0.15], ["O", 1.95, -0.87, 0.17], ["O", 0.36, 2.26, -1.48], ["O", 1.77, 1.44, 1.5], ["O", 0.7, -1.61, -2.11], ["O", -1.73, -0.19, 2.13], ["Si", -2.68, 0.46, 0.98], ["Si", 1.75, -2.1, -0.96], ["Si", -1.09, 2.62, -0.89], ["Si", 2.81, 0.36, 0.91], ["O", -1.85, -2.06, -1.49], ["O", -0.84, -2.62, 1.51], ["Si", -0.83, -1.63, -2.68], ["Si", -0.98, -1.53, 2.7], ["O", -1.28, -0.18, -3.26], ["O", -3.44, -0.68, 0.17]], "0": [["O", -1.67, 0.67, 0.39], ["Si", -0.1, 2.17, -0.64], ["O", 2.43, -1.19, 0.42], ["Si", -2.39, -0.17, 1.55], ["O", 1.12, -2.15, -1.64], ["O", -1.29, -0.74, 2.6], ["O", 2.23, 1.04, 1.84], ["O", 1.37, 2.53, -1.18], ["O", -1.42, -2.6, -1.0], ["Si", -0.39, -2.22, -2.2], ["O", -0.86, -0.85, -2.92], ["O", -0.39, 3.08, 0.68], ["O", -1.2, 2.48, -1.8], ["Si", 2.19, -2.51, -0.48], ["Si", 3.24, -0.04, 1.19], ["O", -3.14, -1.37, 0.79]], "-1": [["O", -0.02, 0.86, -1.58], ["Si", 1.85, -1.09, -0.67], ["Si", 0.82, 1.66, 1.33], ["O", -2.22, -0.33, -1.76], ["O", -2.38, -1.71, 0.52], ["O", -0.08, 1.35, 2.66], ["O", 1.21, -2.49, -1.19], ["Si", -1.61, 1.14, -2.28], ["O", 0.36, 3.0, 0.53], ["O", -0.2, -2.68, 1.75], ["O", 2.86, -1.37, 0.56], ["O", -1.8, 2.44, -1.2], ["O", 2.62, -0.39, -1.9], ["Si", -3.19, -0.93, -0.64], ["O", 2.35, 1.78, 1.85], ["O", -2.59, 1.65, 1.81]], "-2": [["Si", -1.09, -2.02, 0.0], ["Si", 2.1, 0.2, -1.53], ["Si", -0.77, 1.93, 1.63], ["O", 0.25, -2.63, 0.93], ["O", -2.33, -1.29, -0.97], ["O", 1.8, 1.82, -1.23], ["O", 0.8, 2.39, 1.31], ["O", 1.37, -1.01, -2.39], ["O", -1.44, 0.7, 2.5], ["O", -1.53, 0.7, -2.65], ["O", 1.4, -0.88, 2.68], ["O", -1.86, 2.55, 0.56], ["O", 3.17, -0.46, -0.45], ["Si", 1.69, 2.82, 0.03], ["Si", -2.75, -0.04, -1.83], ["Si", 1.41, -2.35, 1.95]], "-3": [["Si", -0.5, 2.32, -0.26], ["Si", -1.93, 0.43, 1.45], ["Si", -0.37, -1.35, -2.04], ["Si", 1.92, -1.56, -0.3], ["O", -1.89, 1.82, 0.57], ["O", 1.27, -1.6, -1.87], ["O", 2.55, -0.89, 1.13], ["O", -1.57, -2.16, -1.2], ["O", 1.05, 2.6, -0.93], ["O", -1.1, -0.22, 2.79], ["O", -0.89, -0.08, -2.95], ["O", -2.93, -0.73, 0.81], ["O", 1.45, -3.04, 0.3], ["Si", -2.93, -1.77, -0.43], ["O", -0.36, -2.75, 2.2], ["O", 2.27, 1.62, 2.17]]}}}, "notes": {"on all the methods": ["Charges from +3 to −3 were calculated, in a supercell of 72 atoms whose images lie 9.8 Å apart. There, at one mean-value k-point, away from Γ, VASP relaxed 140 defect structures with PBEsol, and then, with r²SCAN, the best at each charge that the defect held. A relaxation stops, often at its first step in the second functional, once it is predicted to gain under 4 meV more in the first or 8 meV in the second (16 after its first step), and that gain is counted. One that runs out of steps may have up to 50 meV left. The size correction (after Kumagai and Oba) uses a static permittivity of 4.4 to 4.6 by axis. Of the structures in PBEsol, 84 began from random places, at charges of +3, +2, +1, 0, −1, −2 and −3, and one of these came to no usable end. Where PBEsol left other forms near the best there, the lowest few were relaxed in r²SCAN too. Last, nine in PBEsol began from the best structure of a nearby charge. That stage, with its finds carried to nearby charges, lowered the first supercell's own state by 0.31 eV at +3, 0.56 eV at 0 and 0.19 eV at −1. Since the first supercell's size can decide between close structures, 13 more of them, at charges of +3, +2, 0, −1, −2 and −3, were relaxed in r²SCAN in a larger one too. For the charge −3 such a structure lies 0.24 eV (3% of HSE06's gap) below the earlier choice there, and 0.36 eV above it in the first supercell. It takes that one's place in both cells. Unless it was supplied later, a structure that was replaced didn't go on to the hybrids, in which it could be the lower. After all that, three more structures were supplied, since other runs of ours suggested a lower state or a further stable charge. At +1 and 0 there were two that we had reached by relaxations, at this charge or others, from a structure that a separate search of ours by DFT had found for the same defect in another supercell. At −1 there was one that we had reached by relaxations, at this charge or others, from a structure that our searches by DFT had found for another guest in this crystal. Each was relaxed in r²SCAN in the first supercell and, if it was sound there, in the larger one, which decides. That lowered r²SCAN's own state by 0.52 eV at +1, 0.11 eV at 0 and 0.20 eV at −1. Each form that we had reached so was also tried in PBEsol at any nearby charge where it seemed promising, and only the best were supplied.", "But for what was supplied, only its likeliest places and some random ones were calculated, so a lower one may have been missed.", "A guest that takes a host atom's site, and leaves that atom between the others, can count as this defect too, but the search often misses such forms. The values aren't compared with those of the two as separate defects, which may cost less.", "At a charge of 0 the larger supercell changed the energy by far more than is usual, so the two cells may have relaxed to different structures, and the energies and levels there are less sure.", "Only the nearest neighbours are listed, so longer bonds may be left out.", "Every value leaves out spin–orbit coupling, which in r²SCAN hardly changes the host's gap.", "The host was relaxed with its symmetry kept. On a coarser k-mesh that both codes took, VASP's gap with the supercell's PAW files differs from our DFT code's in HSE06 by −0.005 eV (−0.1%), and in DD-RSH-CAM by −0.001 eV (+0.0%).", "DD-RSH-CAM's share of exact exchange comes from the electronic permittivity in r²SCAN, and wasn't made self-consistent. Fitted to the screening in the random-phase approximation on r²SCAN's bands, its inverse range is 1.42 Å⁻¹.", "The search can still miss a lower structure. In 91 settled defects of a random sample, twelve further random starting structures at each charge that they held lowered the least energy at some Fermi level by over 0.1 eV in 11, in r²SCAN's first supercell. The median of those falls was 0.4 eV (17% of the gap), and the largest 1.9 eV. Counting unstable charges too, 27 of 424 states fell by over 0.1 eV. This record's values include no such further random structures.", "At a charge of +3 and −1, the stage with random starts replaced the search's earlier state, for a gain of under 0.5 eV. That earlier state may not have gone on to any larger supercell or hybrid, where it could be the lower. ", "To scale any error here, 0.1 eV is 1.3% of this crystal's gap in HSE06. The tests and other runs of ours that the methods' notes cite mostly used earlier builds of the programs."], "on r²SCAN": ["Aligned by the mean electrostatic potential, HSE06's valence-band top lies 0.89 eV below r²SCAN's, and its conduction-band bottom 0.30 eV above r²SCAN's, whose gap is 6.60 eV with the supercell's settings. Unless it is said below, a deep level stays put while those edges move, so its depth changes by that edge's shift.", "With r²SCAN, VASP also relaxed the states that are stable or nearly so in a larger supercell, of 162 atoms whose images lie 13.8 Å apart, and corrected them likewise. That changed their energies by +0.38 eV at +3, +0.12 eV at +2, +0.02 eV at +1, −0.47 eV at 0, −0.20 eV at −1, +0.10 eV at −2 and −0.17 eV at −3. The results include those changes, while the structures are the first cell's. Any other charge takes the change of the nearest one that was repeated, or of that one's earlier structure where the larger cell chose another. Counting from the valence-band top, and with the structures that the larger cell chose, the first cell alone gave (+3/+2) at 1.53 eV; (+2/+1) at 2.67 eV; (+1/0) at 3.94 eV; (0/−1) at 5.28 eV; (−1/−2) at 6.76 eV; (−2/−3) at 7.48 eV. A still larger cell might move (+3/+2), (+1/0), (0/−1), (−1/−2), (−2/−3) and the formation energy by up to as much again, either way.", "At a charge of −3, it has 4 Si at 2.39 to 2.49 Å and 2 O at 2.69 to 2.77 Å, and one O atom has moved 1.2 Å away from it. At a charge of −2, with one unpaired electron and 74% of the atoms' spin on one As, it has 3 Si at 2.30 to 2.64 Å and 1 O at 2.80 Å, and 2 O atoms have moved 1.0 to 1.2 Å away from it. At a charge of −1, it has 1 O at 1.80 Å, and one O atom has moved 1.9 Å off its site. At a charge of 0, with one unpaired electron and 70% of the atoms' spin on one As, it has 1 O at 1.84 Å, and 2 O atoms have moved 0.8 to 1.0 Å away from it. At a charge of +1, with two unpaired electrons and 75% of the atoms' spin on one As, it has 2 O at 2.14 Å.", "At a charge of +1 the defect can capture an electron from the conduction-band bottom, which frees 4.35 eV. The atoms then move, by 11.7 amu^½ Å in mass-weighted distance, and give 2.27 eV to phonons, so the emission peaks at 2.08 eV. That relaxation includes its change of +0.34 eV from the first supercell to the larger one in r²SCAN, since that cell changed the two charges' energies unequally. Of the first supercell's 1.93 eV, 0.38 eV is the correction for the cell's size, mostly for the ions' polarisation beyond it. The motion and its forces are only those within the cell. By the forces that set off that motion, the phonons' mean energy is 52 meV. That makes the band 0.81 eV wide at half its height in the cold, and 0.92 eV at 300 K. The two states' parabolas cross 0.48 eV up, which is the classical barrier to capture without light. Any error in HSE06's gap passes into these energies. Stiff modes rule the phonons' mean energy, and far softer ones the atoms' motion, so that Huang–Rhys factor can't be trusted. In our tests of an earlier version of this method in GaN, emission peaks were 0.15 to 0.9 eV too low, or 4 to 26% of its gap.", "At a charge of −2 even the tetrahedra far from the defect turn, though they keep their bonds, so the energy there depends more than usual on the cell's size. The study stops at a charge of +3, though the defect may have more electrons to lose. So a level may be missing, and the formation energy too high where the Fermi level is low.", "With the Fermi level less than 0.76 eV above the valence-band top its energy is below zero, so it would form until it had pushed the Fermi level back.", "The size correction reaches 4.0 eV in the first supercell, so the energy at a charge of +3, +2 and −3 is less sure. The charge −2 is stable by only 0.07 eV, which is within this method's error, so it may not be stable at all. Its structure at a charge of +3 and +2 isn't described here, and may differ by bonds that are broken or made. HSE06 often makes so wide a gap too narrow, by a few tenths of an eV or, in the widest, by over 2 eV, so levels may lie further from one edge or both than is given, and one just inside the true gap may be missed. The edges' error also passes into the formation energies of charged states, and of those with a shallow or localised carrier.", "The chemical potentials rest on energies at 0 K in r²SCAN, by our DFT code, of the elements, the host and any competing phases, each relaxed within its symmetry and searched for lower magnetic states in small cells. Those phases were picked from lists of known and predicted crystals by earlier calculations and learned potentials' estimates, so one may have been missed. Unmeasured cells that seem to be only the host with a little of the guest weren't counted."], "on HSE06": ["Our DFT code then relaxed the perfect cell and 15 of the defect's structures in HSE06, on the same lattice. The perfect cell's atoms moved by up to 0.02 Å, which gained 0.04 eV, and the defect's structures were given the same moves beforehand. The valence-band top and the gap of 7.82 eV are HSE06's by our DFT code for the crystal's own cell, whose atoms were relaxed likewise, but on a k-mesh and with its symmetry kept. That widened the gap by 0.03 eV.", "At each structure's end our DFT code searched for a lower electronic state, with the net spin free. The atoms were held in that search, so it can miss a state that is lower only once they have moved. For the states that count it found none more than 0.03 eV lower.", "At a charge of +2 the defect was also relaxed from the structure and spin that it has in DD-RSH-CAM, which gave no clearly lower state that it holds tightly. At a charge of +1 the defect was also relaxed from the structure and spin that it has in DD-RSH-CAM, which gave a lower state than it had until then. At a charge of 0 the defect was also relaxed from the structure and spin that it has in DD-RSH-CAM, which gave no clearly lower state that it holds tightly. At a charge of −1 the defect was also relaxed from the structure and spin that it has in DD-RSH-CAM, which gave no clearly lower state that it holds tightly. At a charge of −2 the defect was also relaxed from the structure and spin that it has in DD-RSH-CAM, which gave no clearly lower state that it holds tightly. Last, this hybrid relaxed the defect straight from each supplied structure. At +1, 0 and −1 that gave the state that counts, whose gain on relaxing is from there.", "With r²SCAN, VASP also relaxed the states that are stable or nearly so in a larger supercell, of 162 atoms whose images lie 13.8 Å apart, and corrected them likewise. That changed their energies by +0.38 eV at +3, +0.12 eV at +2, +0.02 eV at +1, −0.47 eV at 0, −0.20 eV at −1, +0.10 eV at −2 and −0.17 eV at −3. HSE06 wasn't run in that cell, and its energies at those charges are given the same changes. A still larger cell might move a level by up to as much again, either way. Any other charge takes the change of the nearest one that was repeated, or of that one's earlier structure where the larger cell chose another.", "As the Fermi level rises through the gap, the defect's charge goes from +3 to +2, then +1, then 0, then −1, then −2, then −3. (+3/+2) lies 1.28 eV above the valence-band top and 6.54 eV below the conduction-band bottom. (+2/+1) lies 2.60 eV above the valence-band top and 5.23 eV below the conduction-band bottom. (+1/0) lies 3.41 eV above the valence-band top and 4.41 eV below the conduction-band bottom. (0/−1) lies 5.54 eV above the valence-band top and 2.28 eV below the conduction-band bottom. (−1/−2) lies 7.10 eV above the valence-band top and 0.72 eV below the conduction-band bottom. (−2/−3) lies 7.17 eV above the valence-band top and 0.66 eV below the conduction-band bottom.", "Counting from the valence-band top, the study from r²SCAN's energies, in HSE06's gap of 7.79 eV on r²SCAN's structure, has (+3/+2) at 1.27 eV; (+2/+1) at 2.57 eV; (+1/0) at 3.45 eV; (0/−1) at 5.55 eV; (−1/−2) at 7.07 eV; (−2/−3) at 7.21 eV.", "At a charge of −3, it has 4 Si at 2.38 to 2.48 Å and 2 O at 2.67 to 2.75 Å, and one O atom has moved 1.2 Å away from it. At a charge of −2, with one unpaired electron and 72% of the atoms' spin on one As, it has 3 Si at 2.30 to 2.66 Å, and 2 O atoms have moved 1.0 to 1.2 Å away from it. At a charge of −1, it has 1 O at 1.78 Å, and one O atom has moved 1.9 Å off its site. At a charge of 0, with one unpaired electron and 68% of the atoms' spin on one As, it has 1 O at 1.82 Å, and 2 O atoms have moved 0.8 to 1.0 Å away from it. At a charge of +1, with two unpaired electrons and 70% of the atoms' spin on one As, it has 2 O at 2.12 Å.", "The defect's own relaxation in HSE06 gained 0.04 eV at +3, 0.01 eV at +2, 0.02 eV at +1, 0.02 eV at 0, 0.03 eV at −1, 0.03 eV at −2 and 0.02 eV at −3.", "At a charge of +1 the defect can capture an electron from the conduction-band bottom, which frees 4.41 eV. The atoms then move, by 11.8 amu^½ Å in mass-weighted distance, and give 2.33 eV to phonons, so the emission peaks at 2.08 eV. That relaxation includes its change of +0.34 eV from the first supercell to the larger one in r²SCAN, since that cell changed the two charges' energies unequally. Of the first supercell's 1.99 eV, 0.38 eV is the correction for the cell's size, mostly for the ions' polarisation beyond it. The motion and its forces are only those within the cell. By the forces that set off that motion, the phonons' mean energy is 53 meV. That makes the band 0.83 eV wide at half its height in the cold, and 0.94 eV at 300 K. The two states' parabolas cross 0.46 eV up, which is the classical barrier to capture without light. Any error in HSE06's gap passes into these energies. Stiff modes rule the phonons' mean energy, and far softer ones the atoms' motion, so that Huang–Rhys factor can't be trusted. This hybrid's light, as it's calculated here, wasn't checked against measurement.", "At a charge of −2 even the tetrahedra far from the defect turn, though they keep their bonds, so the energy there depends more than usual on the cell's size. The study stops at a charge of +3, though the defect may have more electrons to lose. So a level may be missing where the Fermi level is low.", "The charge −2 is stable by only 0.04 eV, which is within this method's error, so it may not be stable at all. HSE06 often makes so wide a gap too narrow, by a few tenths of an eV or, in the widest, by over 2 eV, so levels may lie further from one edge or both than is given, and one just inside the true gap may be missed."], "on DD-RSH-CAM": ["Our DFT code then relaxed the perfect cell and 15 of the defect's structures in DD-RSH-CAM, on the same lattice. The perfect cell's atoms moved by up to 0.10 Å, which gained 1.10 eV, and the defect's structures were given the same moves beforehand. The valence-band top and the gap of 10.96 eV are DD-RSH-CAM's by our DFT code for the crystal's own cell, whose atoms were relaxed likewise, but on a k-mesh and with its symmetry kept. That widened the gap by 0.13 eV. DD-RSH-CAM's share of exact exchange falls from 100% at short range to 42% at long range, which is the inverse of the crystal's electronic permittivity, and is half way between at 0.3 Å.", "At each structure's end our DFT code searched for a lower electronic state, with the net spin free. The atoms were held in that search, so it can miss a state that is lower only once they have moved. For the states that count it found none more than 0.03 eV lower.", "At a charge of +2 the defect was also relaxed from the structure and spin that it has in HSE06, which gave no clearly lower state that it holds tightly. At a charge of +1 the defect was also relaxed from the structure and spin that it has in HSE06, which gave no clearly lower state that it holds tightly. At a charge of 0 the defect was also relaxed from the structure and spin that it has in HSE06, which gave no clearly lower state that it holds tightly. At a charge of −1 the defect was also relaxed from the structure and spin that it has in HSE06, which gave no clearly lower state that it holds tightly. At a charge of −2 the defect was also relaxed from the structure and spin that it has in HSE06, which gave no clearly lower state that it holds tightly. Last, this hybrid relaxed the defect straight from each supplied structure. At +1 and 0 that gave the state that counts, whose gain on relaxing is from there. At −1 that gave no clearly lower state that is counted.", "With r²SCAN, VASP also relaxed the states that are stable or nearly so in a larger supercell, of 162 atoms whose images lie 13.8 Å apart, and corrected them likewise. That changed their energies by +0.38 eV at +3, +0.12 eV at +2, +0.02 eV at +1, −0.47 eV at 0, −0.20 eV at −1, +0.10 eV at −2 and −0.17 eV at −3. DD-RSH-CAM wasn't run in that cell, and its energies at those charges are given the same changes. A still larger cell might move a level by up to as much again, either way. Any other charge takes the change of the nearest one that was repeated, or of that one's earlier structure where the larger cell chose another. But the hybrid's state takes +0.25 eV at +1 and −0.13 eV at −1 instead, which is r²SCAN's change for another of its structures or spins.", "As the Fermi level rises through the gap, the defect's charge goes from +3 to +2, then +1, then 0, then −1, then −2, then −3. (+3/+2) lies 3.12 eV above the valence-band top and 7.84 eV below the conduction-band bottom. (+2/+1) lies 4.30 eV above the valence-band top and 6.66 eV below the conduction-band bottom. (+1/0) lies 5.46 eV above the valence-band top and 5.50 eV below the conduction-band bottom. (0/−1) lies 7.96 eV above the valence-band top and 3.00 eV below the conduction-band bottom. (−1/−2) lies 9.33 eV above the valence-band top and 1.64 eV below the conduction-band bottom. (−2/−3) lies 9.47 eV above the valence-band top and 1.49 eV below the conduction-band bottom.", "Counting from the valence-band top, the study from r²SCAN's energies, in HSE06's gap of 7.8 eV, has (+3/+2) at 1.27 eV; (+2/+1) at 2.57 eV; (+1/0) at 3.45 eV; (0/−1) at 5.55 eV; (−1/−2) at 7.07 eV; (−2/−3) at 7.21 eV. That puts (+3/+2) 6.52 eV, (+2/+1) 5.22 eV, (+1/0) 4.35 eV, (0/−1) 2.24 eV, (−1/−2) 0.73 eV and (−2/−3) 0.59 eV below HSE06's conduction-band bottom.", "At a charge of −3, it has 4 Si at 2.39 to 2.50 Å and 2 O at 2.67 to 2.73 Å, and one O atom has moved 1.1 Å away from it. At a charge of −2, with one unpaired electron and 73% of the atoms' spin on one As, it has 2 Si at 2.28 to 2.69 Å, and 2 O atoms have moved 1.1 Å away from it. At a charge of −1, it has 1 O at 1.88 Å and 1 Si at 2.21 Å, and 3 O atoms have moved 1.0 to 1.2 Å away from it. At a charge of 0, with one unpaired electron and 70% of the atoms' spin on one As, it has 1 O at 1.78 Å, and 3 O atoms have moved 0.8 to 1.0 Å off their sites. At a charge of +1, with two unpaired electrons and 75% of the atoms' spin on one As, it has 2 O at 2.10 Å, and 8 O atoms have moved 0.8 to 0.9 Å off their sites.", "The defect's own relaxation in DD-RSH-CAM gained 0.66 eV at +3, 0.23 eV at +2, 0.52 eV at +1, 0.28 eV at 0, 0.56 eV at −1, 0.42 eV at −2 and 0.21 eV at −3.", "At a charge of +1 the defect can capture an electron from the conduction-band bottom, which frees 5.50 eV. Its luminescence isn't settled, since the larger supercell changed its two charges' energies unequally, and gave no relaxation energy that applies to it. The atoms then move, by 17.9 amu^½ Å in mass-weighted distance. Any error in DD-RSH-CAM's gap passes into these energies. So this capture's relaxation may include a step from one well to another, which one pair of parabolas doesn't describe, and no phonon energy, Huang–Rhys factor, barrier or width is given.", "At a charge of +1, 0, −1 and −2 even the tetrahedra far from the defect turn, though they keep their bonds, so the energy there depends more than usual on the cell's size. The study stops at a charge of +3, though the defect may have more electrons to lose. So a level may be missing where the Fermi level is low.", "The charge −2 is stable by only 0.07 eV, which is within this method's error, so it may not be stable at all. In our tests on oxides of Zn, Cd or main-group metals, DD-RSH-CAM's gap was usually wider than the measured one, in nine of them by 0.7 eV on average. So this gap may be too wide, and levels may lie nearer one edge or both than is given."]}, "run_times": ["HSE06 single point, with a search for lower states, in our DFT code (72 atoms): 142 s on 8 vCPUs (AMD EPYC).", "HSE06 relaxation, with a search for lower states, in our DFT code, 2 runs (72 to 73 atoms): 133 to 206 s each on 8 vCPUs (AMD EPYC).", "HSE06 band edges of the host in our DFT code (9 atoms): 10 s on 16 vCPUs (AMD EPYC).", "HSE06 relaxation of the host's own cell in our DFT code (9 atoms): 19 s on 8 vCPUs (AMD EPYC).", "HSE06 band edges of the host in our DFT code (9 atoms): 29 s on 8 vCPUs (Intel Xeon).", "HSE06 relaxation, with a search for lower states, in our DFT code, 10 runs (73 atoms): 18 to 32 s each on one H200.", "HSE06 relaxation, with a search for lower states, in our DFT code, 4 runs (73 atoms): 14 to 25 s each on one H100.", "DD-RSH-CAM single point, with a search for lower states, in our DFT code (72 atoms): 212 s on 8 vCPUs (AMD EPYC).", "DD-RSH-CAM relaxation, with a search for lower states, in our DFT code, 2 runs (72 to 73 atoms): 233 to 528 s each on 8 vCPUs (AMD EPYC).", "DD-RSH-CAM band edges of the host in our DFT code (9 atoms): 22 s on 16 vCPUs (AMD EPYC).", "DD-RSH-CAM relaxation of the host's own cell in our DFT code (9 atoms): 56 s on 8 vCPUs (AMD EPYC).", "DD-RSH-CAM band edges of the host in our DFT code (9 atoms): 30 s on 8 vCPUs (AMD EPYC).", "DD-RSH-CAM relaxation, with a search for lower states, in our DFT code, 9 runs (72 to 73 atoms): 25 to 49 s each on one H200.", "DD-RSH-CAM relaxation, with a search for lower states, in our DFT code, 7 runs (72 to 73 atoms): 23 to 55 s each on one H100.", "HSE06 single point, with a search for lower states, in our DFT code (73 atoms): 15 s on one H100.", "DD-RSH-CAM single point, with a search for lower states, in our DFT code (73 atoms): 22 s on one H100.", "HSE06 single point of a reference in our DFT code (2 atoms): 57 s on 8 vCPUs (AMD EPYC).", "r²SCAN single point, with a search for lower states, in our DFT code, 8 runs (72 to 73 atoms): 26 to 63 s each on 8 vCPUs (AMD EPYC).", "r²SCAN single point of a reference in our DFT code (2 atoms): 6 s on 8 vCPUs (AMD EPYC).", "G₀W₀ of the host in our DFT code (9 atoms): 6 s on 16 vCPUs (AMD EPYC).", "G₀W₀ of a doped supercell in our DFT code, 3 runs (73 atoms): 49 to 223 s each on 16 vCPUs (Intel Xeon, Intel Xeon 6975P-C)."]}